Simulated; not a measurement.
{"formula": "Mg14GaSn", "space_group": "P4/mmm", "property": "electric field gradients and quadrupole couplings", "method": {"name": "r²SCAN", "program": "dft", "known_error": "In our tests on 74 crystals, 83 quadrupole couplings of various elements lay typically 10% from the measured ones, and within 25% four times in five, though small ones can be far off."}, "notes": ["The gradients are for atoms at rest. Vzz is the tensor's principal value of largest size. A coupling is the size of eQVzz/h, for the isotope's tabulated quadrupole moment Q (Stone, IAEA, INDC(NDS)-0833, 2021). A site's number counts its element's sites in the structure's order.", "Spin–orbit coupling is left out, which can move the gradients at and beside Sn. In our tests it moved some heavy elements' by next to nothing, and Bi's in Bi₂Se₃ by over half."], "caution": "Some of these results are doubtful; see the notes after them.", "structure": {"cell": {"a": 6.262, "c": 8.963}, "sites": [["Mg", "1a", 0, 0, 0], ["Mg", "1c", 0.5, 0.5, 0], ["Mg", "2e", 0, 0.5, 0.5], ["Mg", "2f", 0, 0.5, 0], ["Mg", "8r", 0.2466, 0.2466, 0.2572], ["Ga", "1b", 0, 0, 0.5], ["Sn", "1d", 0.5, 0.5, 0.5]], "relaxed_in": "r²SCAN", "starting_structure": "a calculated one from the Alexandria database"}, "values": {"sites": {"Mg1": {"Vzz_1e21_V_per_m2": null}, "Mg2": {"Vzz_1e21_V_per_m2": -0.33, "asymmetry": 0.0, "isotope": "25Mg", "quadrupole_coupling_size_MHz": 1.59, "highest_NQR_line_MHz": 0.477}, "Mg3": {"Vzz_1e21_V_per_m2": -0.41, "asymmetry": 0.56, "isotope": "25Mg", "quadrupole_coupling_size_MHz": 1.96, "highest_NQR_line_MHz": 0.557}, "Mg4": {"Vzz_1e21_V_per_m2": -0.09, "asymmetry": 0.64, "isotope": "25Mg", "quadrupole_coupling_size_MHz": 0.41, "highest_NQR_line_MHz": 0.115}, "Mg5": {"Vzz_1e21_V_per_m2": null}, "Ga": {"Vzz_1e21_V_per_m2": 2.15, "asymmetry": 0.0, "Vzz_axis": "along c", "isotope": "69Ga", "quadrupole_coupling_size_MHz": 8.87, "highest_NQR_line_MHz": 4.44}, "Sn": {"Vzz_1e21_V_per_m2": 4.61, "asymmetry": 0.0}}}, "ground_state": {"method": "r²SCAN", "program": "dft", "energy_above_hull_meV_per_atom": 44, "magnetic_order": "none"}, "notes_on_the_results": {"notes": ["In 10²¹ V/m², Vzz comes out as −0.33 (asymmetry 0.00) at Mg1 and +0.11 (asymmetry 1.00) at Mg5. That isn't given as a value, since it changes much with the k-points.", "At Ga, a coarser mesh of k-points changes the gradient by 22%.", "By Löwdin's projections, Ga's p orbital along the axis of Vzz holds 1.20 electrons, and the two across it 1.23 each on average. These counts move charge from anions to cations, so they compare only between sites with like neighbours, and to about 0.03 electron. In our tests an imbalance of under 0.2 electron followed the gradient poorly.", "At Mg2, Mg3, Mg4 and Sn, a coarser mesh of k-points may change the gradient by up to a quarter, or by 0.04 × 10²¹ V/m² where it is small.", "Where the asymmetry is near 1, Vzz's sign and axis say little."]}, "run_times": {"this_property": ["r²SCAN single point with electric field gradients (16 atoms, 500 k-points): 12 s on 16 vCPUs (AMD EPYC).", "r²SCAN single point with electric field gradients (16 atoms, 256 k-points): 21 s on 4 vCPUs (AMD EPYC).", "r²SCAN single point (16 atoms, 640 k-points): 19 s on 16 vCPUs (AMD EPYC).", "Together these used 9.7 vCPU-minutes."]}}